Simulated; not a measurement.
{"formula": "Sr2NiFeO6", "space_group": "Fm-3m", "property": "electric field gradients and quadrupole couplings", "method": {"name": "r²SCAN+U (U = 2.4 eV on Ni and 2.5 eV on Fe)", "program": "dft", "known_error": "In our tests on 74 crystals, none a known magnet or with a U, 83 quadrupole couplings lay typically 10% from the measured ones, but small ones can be far off, and in four salts with nearly degenerate d orbitals Fe's Mössbauer splittings were mostly 1.6 to 3 times too large."}, "notes": ["The gradients are for atoms at rest. Vzz is the tensor's principal value of largest size. A coupling is the size of eQVzz/h, for the isotope's tabulated quadrupole moment Q (Stone, IAEA, INDC(NDS)-0833, 2021).", "The gradients are those of the magnetic state, whose order, uneven filling of the orbitals or slight distortion can give a site a gradient or an asymmetry that the structure's symmetry forbids. Where it makes a site's atoms differ, the largest is given. An NQR line leaves out the hyperfine field of that order, which would split it.", "The remaining notes are on the crystal's structure and ground state.", "r²SCAN+U can choose the wrong magnetic order, or give one to a crystal that really has none."], "caution": "The crystal's structure or ground state is in some doubt; see the notes after the results.", "structure": {"cell": {"a": 7.653}, "sites": [["Sr", "8c", 0.25, 0.25, 0.25], ["Ni", "4a", 0, 0, 0], ["Fe", "4b", 0.5, 0.5, 0.5], ["O", "24e", 0.2528, 0, 0]], "relaxed_in": "r²SCAN+U (U = 2.4 eV on Ni and 2.5 eV on Fe)", "starting_structure": "a calculated one from the Alexandria database"}, "values": {"sites": {"Sr": {"Vzz_1e21_V_per_m2": 0.0}, "Ni": {"Vzz_1e21_V_per_m2": 0.0}, "Fe": {"Vzz_1e21_V_per_m2": 0.0}, "O": {"Vzz_1e21_V_per_m2": 14.8, "asymmetry": 0.0, "Vzz_axis": "along ⟨100⟩ (along its bonds to Fe and Ni)", "isotope": "17O", "quadrupole_coupling_size_MHz": 9.15, "highest_NQR_line_MHz": 2.74}}}, "ground_state": {"method": "r²SCAN+U", "program": "dft", "energy_above_hull_meV_per_atom": 61, "magnetic_order": "ferromagnetic"}, "notes_on_the_results": {"notes": ["Among the atoms of O, Vzz lies along 3 different directions.", "By Löwdin's projections, O's p orbital along the axis of Vzz holds 1.43 electrons, and the two across it 1.75 each on average. These counts move charge from anions to cations, so they compare only between sites with like neighbours, and to about 0.03 electron. In our tests such counts followed large changes of a gradient, but not always those of about 10%.", "The remaining notes are on the crystal's structure and ground state.", "The electrons with a U may settle in several states, and this is the lowest that a search found in this cell.", "The crystal comes out as a metal with its U, which suits insulators: a U favours moments, and an order of charges or orbitals that would open a gap can be missed."]}, "run_times": {"this_property": ["r²SCAN+U single point with electric field gradients, 2 runs (10 atoms, spin-polarised): 16 s (12×12×12 k-mesh) and 24 s (15×15×15 k-mesh) on 16 vCPUs (AMD EPYC).", "r²SCAN+U single point (10 atoms, 9×9×9 k-mesh, spin-polarised): 33 s on 4 vCPUs (AMD EPYC).", "Together these used 13 vCPU-minutes."]}}